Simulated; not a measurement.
{"formula": "Ac2Sn2O7", "space_group": "Fd-3m", "property": "Mössbauer parameters", "of": {"nucleus": "119Sn"}, "method": {"name": "r²SCAN", "program": "dft", "known_error": "In our tests its isomer shifts missed 27 measured ones by 0.12 mm/s on average, and its splittings were typically a quarter off, and too large for tin(II)."}, "notes": ["The parameters are for atoms at rest. Velocities are for the γ ray of 23.87 keV. The splitting has the sign of eQVzz, for the excited level's tabulated quadrupole moment Q of −132 mb (Stone, IAEA, INDC(NDS)-0833, 2021).", "The isomer shift is against CaSnO₃ or SnO₂, from the density at the nucleus by a straight line that is fitted to the measured shifts of 27 sites. How well it ranks similar crystals hasn't been tested.", "Spin–orbit coupling is left out, which can move the gradients at and beside Sn. In our tests it moved some heavy elements' by next to nothing, and Bi's in Bi₂Se₃ by over half.", "The remaining notes are on the crystal's structure and ground state.", "The gap in r²SCAN is typically 20 to 30% too narrow, by our tests.", "With spin–orbit coupling a gap in r²SCAN is usually too narrow, so it needn't be nearer the real one than the gap without."], "structure": {"origin_choice": 2, "cell": {"a": 10.928}, "sites": [["Ac", "16c", 0, 0, 0], ["Sn", "16d", 0.5, 0.5, 0.5], ["O", "8a", 0.125, 0.125, 0.125], ["O", "48f", 0.4239, 0.125, 0.125]], "relaxed_in": "r²SCAN", "starting_structure": "a calculated one from the Alexandria database"}, "values": {"sites": {"Sn": {"isomer_shift_mm_per_s": 0.16, "quadrupole_splitting_mm_per_s": -0.28, "Vzz_1e21_V_per_m2": 3.36, "asymmetry": 0, "Vzz_axis": "along ⟨111⟩"}}}, "ground_state": {"method": "r²SCAN", "program": "dft", "energy_above_hull_meV_per_atom": 0, "magnetic_order": "none"}, "notes_on_the_results": {"notes": ["By Löwdin's projections, Sn's valence shell holds 0.82 s and 1.45 p electrons, of which the p orbital along the axis of Vzz holds 0.48 electrons, and the two across it 0.49 each on average. These counts move charge from anions to cations, so they compare only between sites with like neighbours, and to about 0.03 electron. In our tests an imbalance of under 0.2 electron followed the gradient poorly. In a few test crystals an s electron was worth about +3.6 mm/s of shift, and a p electron −0.4."]}, "run_times": {"this_property": ["r²SCAN single point with electric field gradients (22 atoms, 5×5×5 k-mesh): 29 s on 4 vCPUs (Intel Xeon).", "r²SCAN single point (22 atoms, 5×5×5 k-mesh): 37 s on 4 vCPUs (Intel Xeon).", "Together these used 4.4 vCPU-minutes."]}}